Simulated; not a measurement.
{"formula": "BaV2SiO8", "space_group": "P-3", "property": "band gap under pressure", "method": {"name": "r²SCAN, from cells of slightly less and more volume with the shape and atoms relaxed, at 0 K", "program": "dft", "known_error": "In our tests of r²SCAN on nine mostly stiff crystals without moments, the gap's dE/d ln V was on average 1.0 eV from the measured one and its dE/dP 7 meV per GPa, though a soft crystal's error per GPa can be many times that."}, "notes": ["The remaining notes are on the crystal's structure and ground state.", "In our tests on thirteen oxides of pentavalent V, the gap in r²SCAN was from 13% narrower than the measured one to 30% wider, and more often wider."], "caution": "Some of these results are doubtful; see the notes after them.", "values": {"gap_slope_with_pressure_meV_per_GPa": null, "gap_slope_with_log_volume_eV": null, "least_direct_gap_slope_with_log_volume_eV": null, "hydrostatic_bulk_modulus_GPa": 40.4}, "structure": {"cell": {"a": 5.181, "c": 7.133}, "sites": [["Ba", "1a", 0, 0, 0], ["V", "2d", "1/3", "2/3", 0.285], ["Si", "1b", 0, 0, 0.5], ["O", "2d", "1/3", "2/3", 0.0532], ["O", "6g", 0.0841, 0.3065, 0.3522]], "relaxed_in": "r²SCAN", "starting_structure": "a calculated one from the Alexandria database"}, "ground_state": {"method": "r²SCAN", "program": "dft", "energy_above_hull_meV_per_atom": 36, "band_gap_eV": 3.67, "magnetic_order": "none"}, "notes_on_the_results": {"notes": ["With 2% less and more volume (steps of 0.02 in ln V), and the shape and atoms relaxed, the pressure changes by +0.83 and −0.79 GPa, which is a bulk modulus of 40.4 GPa. Each 1% of volume changes a by 0.44% and c by 0.11%.", "The r²SCAN gap changes by +26 meV when squeezed and by −64 meV when stretched. Those make no single slope. The squeezed side alone gives a dE/d ln V of −1.28 eV and the stretched side −3.21, and neither counts as a result.", "The least direct gap changes by +49 meV when squeezed and by −128 meV when stretched. Those make no single slope. The squeezed side alone gives a dE/d ln V of −2.47 eV and the stretched side −6.41, and neither counts as a result."]}, "run_times": {"this_property": ["r²SCAN relaxation in a fixed cell, 5 runs (12 atoms, 294 k-points): from 3 s (1 step) to 8 s (2 steps) on 16 vCPUs, summing to 30 s.", "r²SCAN single point with band energies, 3 runs (12 atoms, 72 k-points): from 14 s (bands at 51 k-points) to 15 s (bands at 49 k-points) on 4 vCPUs (Intel Xeon), summing to 43 s.", "Together these used 11 vCPU-minutes."]}}